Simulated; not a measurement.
{"formula": "RbCd(NO2)3", "space_group": "R3", "property": "refractive index and optical absorption", "method": {"name": "r²SCAN by independent particles, moved to HSE06's gap, without excitons, local fields, phonons or spin–orbit coupling", "program": "dft", "known_error": "In our tests on 54 crystals with direct gaps over 1.2 eV, it missed the refractive index measured below the gap by 3% on average, while Abbe numbers were about a quarter too high, and absorption near the edge was often only half the measured."}, "notes": ["The nitrite ion also absorbs light near 3.5 eV, by an excitation within the ion, which a band gap leaves out (in water at 354 nm: Holliman et al., 2017, Sci. Rep. 7, 11105).", "Coordinates of k are in the reciprocal axes of the conventional cell.", "The remaining notes are on the crystal's structure and ground state.", "The gap in r²SCAN is typically 20 to 30% too narrow, by our tests."], "caution": "The crystal's structure or ground state is in some doubt; see the notes after the results.", "values": {"refractive_index_at_long_wavelengths": 1.69, "electronic_permittivity": 2.87, "refractive_index_at_589_nm": 1.72, "birefringence_at_long_wavelengths": 0.002, "birefringence_at_589_nm": 0.0, "abbe_number": 31, "onset_of_direct_absorption_at_1_per_μm_eV": 4.23, "onset_above_band_gap_eV": 0.04, "onset_of_direct_absorption_at_10_per_μm_eV": 5.1, "direct_absorption_at_589_nm_per_μm": 0, "efficiency_of_an_ideal_solar_cell_0.5_μm_thick_by_direct_absorption_percent": 0.0}, "structure": {"cell": {"a": 7.627, "c": 9.189}, "sites": [["Rb", "3a", 0, 0, 0], ["Cd", "3a", 0, 0, 0.4649], ["N", "9b", 0.1719, 0.3877, 0.3082], ["O", "9b", 0.0032, 0.2339, 0.2833], ["O", "9b", 0.1091, 0.7329, 0.4137]], "relaxed_in": "r²SCAN", "starting_structure": "a measured one from the Crystallography Open Database"}, "ground_state": {"method": "r²SCAN", "program": "dft", "energy_above_hull_meV_per_atom": 98, "magnetic_order": "none"}, "notes_on_the_results": {"notes": ["Every transition is moved up by 1.46 eV, which makes the least direct gap 4.19 eV, as in HSE06. That is also its band gap, to within 0.02 eV.", "The transition across r²SCAN's least direct gap, at the zone-boundary point k = (0.5, 0, 0.5), is weak: its Kane energy 2|p|²/m is 0.04 eV, as a mean over polarisations (0.00 across c and 0.12 along c). The first transition at that point whose mean Kane energy is 1 eV or more lies 2.48 eV higher.", "Some polarisation reaches 1 per μm at 4.19 eV, and at 4.31 eV all of them do, a spread of 0.11 eV. By axis, it is first reached at 4.31 eV across c and 4.19 eV along c.", "Up to 11 eV, the mean ε₂, smoothed, has peaks of 0.69 at 5.1 eV, 0.74 at 6.0 eV, 7.5 at 6.8 eV and 0.78 at 8.6 eV.", "The onsets share the error of HSE06's gap. In our tests on crystals other than halides to which it gave 4 to 6 eV, HSE06 missed 14 measured band gaps by 0.4 eV on average, nearly always too narrow, and 28 edges of absorption by as much, either way.", "The remaining notes are on the crystal's structure and ground state.", "Learned potentials relaxed some other structures of this formula and put them higher, and DFT didn't calculate them, so one may still be lower."]}, "run_times": {"this_property": ["HSE06 single point with band energies (11 atoms, 54 k-points, bands at 3 k-points): 20 s on 16 vCPUs (AMD EPYC).", "r²SCAN single point with independent-particle optics, 2 runs (11 atoms, 108 k-points): 13 s (1 k-point for the optics, 18 empty bands) and 6.3 min (34 empty bands) on 4 vCPUs (AMD EPYC).", "Together these used 31 vCPU-minutes."]}}